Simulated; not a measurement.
{"formula": "Y3HgCd3Ga2", "space_group": "P-62m", "property": "plasma frequency and Fermi velocity", "method": {"name": "r²SCAN", "program": "The DFT code and BoltzTraP2 26.3.1", "known_error": "In our tests on 28 metals, its plasma frequencies missed the measured ones by 13% in the median and were mostly too high, most of all in the magnets Fe and FeSn, at 1.7 and 2.6 times the measured."}, "notes": ["BoltzTraP2 interpolated the bands from 96 irreducible k-points. The sums over the Fermi surface are at 300 K, without spin–orbit coupling. The plasma frequency is Drude's, unscreened. All electrons are taken to have one mean free path λ, which isn't calculated. Correlations that make electrons heavier are left out."], "structure": {"cell": {"a": 7.298, "c": 4.43}, "sites": [["Y", "3f", 0.4239, 0, 0], ["Hg", "1a", 0, 0, 0], ["Cd", "3g", 0.7442, 0, 0.5], ["Ga", "2d", "1/3", "2/3", 0.5]], "relaxed_in": "r²SCAN", "starting_structure": "a calculated one from the Open Quantum Materials Database"}, "values": {"plasma_frequency_eV": 2.82, "rms_fermi_velocity_1e5_m_per_s": 4.66, "resistivity_times_mean_free_path_1e-16_ohm_m2": 31.2, "lowest_plasma_frequency_eV": 2.47, "highest_plasma_frequency_eV": 3.41, "resistivity_times_mean_free_path_along_best_axis_1e-16_ohm_m2": 22.6, "resistivity_times_mean_free_path_along_worst_axis_1e-16_ohm_m2": 38.5}, "ground_state": {"method": "r²SCAN", "program": "dft", "energy_above_hull_meV_per_atom": 0, "magnetic_order": "none"}, "notes_on_the_results": {"notes": ["The plasma frequency is 2.47 eV in the ab plane and 3.41 along c, with a root mean square of 2.82. On their own k-mesh, these sums have 0.32 states per eV and atom at the Fermi level.", "The resistivity times λ is 38.5 × 10⁻¹⁶ Ω m² in the ab plane and 22.6 along c, with a harmonic mean of 31.2."]}, "run_times": {"this_property": ["r²SCAN single point with band energies, 2 runs (9 atoms, 324 k-points): 39 s (bands at 48 k-points) and 54 s (bands at 96 k-points) on 4 vCPUs (Intel Xeon).", "r²SCAN single point with band energies (9 atoms, 324 k-points, bands at 320 k-points): 27 s on 16 vCPUs (Intel Xeon).", "BoltzTraP2, band interpolation and Boltzmann transport, 2 runs (9 atoms, 7 bands): 3 s (48 irreducible k-points) and 3 s (96 irreducible k-points) on 4 vCPUs (AMD EPYC).", "Together these used 14 vCPU-minutes."]}}